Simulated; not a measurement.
{"formula": "MnWO4", "space_group": "P2/c", "property": "relaxed structure and ground state", "method": {"name": "r²SCAN+D3", "program": "dft", "in_general": "The crystal is relaxed with density functional theory in a plane-wave PAW code, using r²SCAN+D3, with spin. That is r²SCAN, a meta-GGA functional, with the D3(BJ) correction for dispersion forces. DFT starts from a learned potential's guess (PET-MAD or PET-OMat) where that lies near the starting structure, and from the starting structure too where the guess goes far. A few collinear magnetic orders are tried wherever a moment survives, and the relaxation keeps the starting symmetry unless such an order lowers it. All this is at 0 K, for perfectly ordered crystals, without zero-point energy, spin–orbit coupling or a Hubbard U. D3 adds an attraction between pairs of atoms, whose strength goes by their elements and their numbers of neighbours. It is used with Becke–Johnson damping and without its three-body term. D4 has one, but its pair terms differ too, since they depend on charges and have other fitted numbers. In the binding between layers, chains or molecules, that difference outweighed the triples in about half of 38 crystals that we compared. For some elements the pairs' strength can change abruptly with the number of neighbours, which put steps of up to 75 meV per atom in the energies of their measured crystals as we scaled the cells. Such steps turned up with Cr, Mn, Fe, Co, Ni, Ge, Mo, Tc, Ru, Pd, In, Sn, W, Re, Tl and Pb, though seldom with some of them."}, "notes": ["The dispersion term of r²SCAN+D3 can change abruptly with an atom's number of neighbours. As we scaled measured crystals' cells, this put steps of up to 75 meV per atom in the energies of some with Mn, and of up to 8 meV per atom in the energies of some with W. We didn't check this crystal or its elements' references for such a step. One could make its cell and energy wrong."], "caution": "Some of these results are doubtful; see the notes after them.", "structure": {"cell": {"a": 4.759, "b": 5.723, "c": 4.971, "beta": 91.01}, "sites": [["Mn", "2e", 0, 0.1795, 0.25], ["W", "2f", 0.5, 0.6805, 0.25], ["O", "4g", 0.2456, 0.124, 0.6019], ["O", "4g", 0.286, 0.3956, 0.0592]], "relaxed_in": "r²SCAN+D3", "starting_structure": "a measured one from the Crystallography Open Database", "before_relaxation": {"space_group": "P2/c", "cell": {"a": 4.828, "b": 5.761, "c": 4.997, "beta": 91.14}, "sites": [["Mn", "2e", 0, 0.1849, 0.25], ["W", "2f", 0.5, 0.68, 0.25], ["O", "4g", 0.25, 0.125, 0.608], ["O", "4g", 0.289, 0.398, 0.059]]}}, "values": {"volume_Å3_per_atom": 11.28, "density_g_per_cm3": 7.43, "formation_energy_eV_per_atom": -2.329, "band_gap_eV": 1.83, "least_direct_gap_eV": 1.9, "magnetic_order": "antiferromagnetic", "net_spin_moment_μB_per_formula_unit": 0.0, "largest_atomic_spin_moment_μB": 4.06}, "measured": ["Measured at an unlisted temperature: a = 4.828 Å, b = 5.761 Å, c = 4.997 Å and β = 91.14° (Zeitschrift für Kristallographie 207, 193, 1993; COD 9013908). The relaxed volume is 2.6% smaller. In the measured cell, the relaxed fractional coordinates put every atom within 0.04 Å of its measured place."], "notes_on_the_results": {"notes": ["Relaxed MnWO₄: space group P2/c, 12 atoms in the primitive cell, 11.28 Å³ per atom, 7.43 g/cm³", "Neighbours: Mn has 6 O (2 at 2.08, 2 at 2.11 and 2 at 2.23 Å) [MnO₆ octahedron, angles 77 to 107°]. W has 6 O (2 at 1.80, 2 at 1.91 and 2 at 2.14 Å) [WO₆ octahedron, uneven bonds, angles 74 to 103°]. O1 has 1 W at 1.80 Å and 2 Mn at 2.11 and 2.23 Å. O2 has 2 W at 1.91 and 2.14 Å and 1 Mn at 2.08 Å. The shortest Mn–Mn distance is 3.22 Å, W–W 3.23 Å and Mn–W 3.50 Å.", "Formation energy: −2.329 eV per atom, from antiferromagnetic δ-Mn (space group Im-3m, not its usual form), bcc W (space group Im-3m) and O₂ molecules.", "D3's coefficients for Mn aren't steady in this crystal. As its lengths go from 85% to 102%, their change moves D3's energy by 31 meV per atom, by the program s-dftd3. In our tests of HSE06+D3, crystals in which it moved by over 8 meV per atom typically came out 2% larger in volume than in r²SCAN+rVV10, and others 3% smaller. So this cell and its energy may be false.", "Magnetism: antiferromagnetic, with no net moment. Spins are parallel out to 4.43 Å, and opposed in all of the Mn–Mn pairs at 4.76 Å and in none at 4.97 Å. The spins form alternating (100) layers, 4.8 Å apart. The moments within atomic spheres, whose radii are about 0.4 of each atom's shortest bond and so grow with it, are Mn ±4.06 μB.", "This is the lowest state found from 14 collinear starts. On the structure relaxed from parallel spins, rougher runs with fewer k-points give the states these energies in meV per Mn, by the share of Mn–Mn pairs that are opposed: this order (none at 3.23 Å, all at 4.77 Å and half at 5.73 Å), −23; half at 3.23 Å, all at 4.77 Å and 1/4 at 5.73 Å, −19.5; half at 3.23 Å, none at 4.77 Å and 3/4 at 5.73 Å, −18.8; half at 3.23 Å, half at 4.77 Å and half at 5.73 Å, −18.5; all at 3.23 Å, none at 4.77 Å and half at 5.73 Å, −18.2; parallel, 0. With each relaxed and with the full k-points, this state lies 24 meV per Mn below parallel spins. The list leaves out further states, from −17.9 up.", "Band gap (r²SCAN+D3): 1.83 eV, indirect. The least direct gap is 1.90 eV. That is in the zone of the magnetic cell, which is twice as large as the crystal's primitive cell and folds its bands."], "on_the_method": {"caveats": ["D3's coefficients for Mn aren't steady in this crystal. As its lengths go from 85% to 102%, their change moves D3's energy by 31 meV per atom, by the program s-dftd3. In our tests of HSE06+D3, crystals in which it moved by over 8 meV per atom typically came out 2% larger in volume than in r²SCAN+rVV10, and others 3% smaller. So this cell and its energy may be false.", "D3's coefficients change steeply with this crystal's size, which may have given it a false cell, energy, modulus or magnetic order."]}}, "run_times": {"this_calculation": ["r²SCAN+D3 single point, 16 runs (spin-polarised): from 11 s (12 atoms, 48 k-points, light settings) to 23 s (12 atoms, 72 k-points) on 4 vCPUs (Intel Xeon), summing to 3.9 min.", "r²SCAN+D3 single point, 9 runs (spin-polarised): from 5 s (24 atoms, 3×3×3 k-mesh, light settings) to 69 s (24 atoms, 150 k-points) on 16 vCPUs (Intel Xeon), summing to 3.6 min.", "r²SCAN+D3 relaxation, 2 runs (spin-polarised): 27 s (12 atoms, 72 k-points, 8 steps) and 1.7 min (24 atoms, 36 k-points, 7 steps) on 16 vCPUs (Intel Xeon).", "r²SCAN+D3 single point with band energies, 3 runs (24 atoms, 150 k-points, spin-polarised): from 24 s (bands at 20 k-points) to 1.9 min (bands at 95 k-points) on 16 vCPUs (Intel Xeon), summing to 2.7 min.", "s-dftd3, D3 dispersion energies at several volumes (12 atoms): 1 s on 4 vCPUs (AMD EPYC).", "Together these used 2.5 vCPU-hours."]}}